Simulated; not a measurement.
{"formula": "SnS", "space_group": "R3m", "property": "spin–orbit splittings at the band edges", "method": {"name": "r²SCAN with spin–orbit coupling", "program": "dft", "known_error": "In our tests on 11 semiconductors with no atom heavier than tellurium, r²SCAN's split-off energies were typically 5% under the measured ones (in Carrier and Wei, arXiv:cond-mat/0403409), while its gaps are usually too narrow, and its spin splittings have had only one test against measurement (Sakano et al., arXiv:1205.3005)."}, "notes": ["The bands, and so the gap, were made self-consistent with spin–orbit coupling, with no atom moved.", "Coordinates of k are in the reciprocal axes of the conventional cell.", "The remaining notes are on the crystal's structure and ground state.", "The ground state's two gaps alone don't show whether spin–orbit coupling has inverted the bands.", "With spin–orbit coupling a gap in r²SCAN+rVV10 is usually too narrow, unless the bands are inverted, so it needn't be nearer the real one than the gap without."], "caution": "Some of these results are doubtful; see the notes after them.", "values": {"r²SCAN_gap_without_the_coupling_eV": 0.23, "r²SCAN_gap_with_the_coupling_eV": 0.11, "valence_top_at": "near k = (0.49, 0, 0.62)", "conduction_bottom_at": "near k = (0.48, 0.02, 0.63)", "valence_spin_splitting_meV": 130, "conduction_spin_splitting_meV": 160}, "measured": ["Measured on SnS (alpha-SnS, orthorhombic Pnma): band gap 1.05 eV.", "Measured on SnS (Pnma): band gap 1.07 eV.", "Measured on SnS (orthorhombic layered, Pnma): band gap 1.15 eV (80 K, optical absorption)."], "structure": {"cell": {"a": 4.07, "c": 10.263}, "sites": [["Sn", "3a", 0, 0, 0], ["S", "3a", 0, 0, 0.4768]], "relaxed_in": "r²SCAN+rVV10", "starting_structure": "a calculated one from the Open Quantum Materials Database"}, "ground_state": {"method": "r²SCAN+rVV10", "program": "dft", "energy_above_hull_meV_per_atom": 88, "magnetic_order": "none"}, "notes_on_the_results": {"notes": ["In so narrow a gap the coupling may have inverted the bands, which this calculation doesn't check.", "Without the coupling, neither edge is a threefold level that lies clear of the other bands, so no split-off energy is given.", "Spins at the valence edge: the band's two branches lie 132 meV apart. The edge lies 0.077 Å⁻¹ from the zone-boundary point k = (0.5, 0, 0.5), where time reversal makes them meet, and 112 meV higher than the band there. The mean of the two branches is higher at the edge too, and without the coupling the edge already lies 0.07 Å⁻¹ from that point. So it has been moved by something besides the splitting, and no linear coefficient describes it. Close to that point the band's branches part by 2αk, with α of 0.94 eV Å along [2 1 1], 0.32 along [0 1 0], and next to nothing at right angles to both, which doesn't count as the edge's.", "Spins at the conduction edge: the band's two branches lie 159 meV apart. The edge lies 0.086 Å⁻¹ from the zone-boundary point k = (0.5, 0, 0.5), where time reversal makes them meet, and 299 meV lower than the band there. That is more than the splitting, so the edge has been moved by something else, and no linear coefficient describes it. Close to that point the band's branches part by 2αk, with α of 1.21 eV Å roughly along [2 1 2], 0.94 along [0 1 0], and next to nothing at right angles to both, which doesn't count as the edge's.", "The remaining notes are on the crystal's structure and ground state.", "The crystal lies 88 meV per atom above another structure of this formula, a measured one (COD 8104281) in space group Pnma.", "In r²SCAN+rVV10, a gap as narrow as this crystal's is often half the real one, or less."]}, "run_times": {"this_property": ["r²SCAN single point, 2 runs (2 atoms): 5 s (6×6×6 k-mesh) and 6 s (9×9×9 k-mesh) on 4 vCPUs (Intel Xeon).", "r²SCAN single point with band energies, 6 runs (2 atoms, 432 k-points): from 6 s (bands at 40 k-points) to 9 s (bands at 249 k-points) on 4 vCPUs (Intel Xeon), summing to 40 s.", "r²SCAN+SOC single point with band energies (2 atoms, 7×7×7 k-mesh, with a search for the band edges over many further k-points): 17 s on 4 vCPUs (Intel Xeon).", "Together these used 4.5 vCPU-minutes."]}}